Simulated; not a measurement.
{"formula": "Cs2NaAsO4", "space_group": "P2_1/m", "property": "orbital make-up of the electronic states", "method": {"name": "r²SCAN, with Löwdin's projections of the states", "program": "our DFT code", "known_error": "In our tests on 61 crystals, our DFT code and VASP agreed within 0.05 eV on a centre and 1 point on a share nine times in ten, but another choice of orbitals often changes a share by 10 to 60% of itself, and typically moves a centre by 0.1 eV, or by 0.3 for an early metal's d and 0.7 for a metal's p."}, "notes": ["Our DFT code projects the states on free atoms' orbitals, made orthogonal by Löwdin's method, and our own script averages over energy, so counts and shares are approximate.", "A shell's centre is the mean energy of the middle 80% of its filled states, over all its element's atoms, and its marks are the means around their 10% and 90% points. Its count includes its share of the bonds, so a formally empty shell has one too.", "What a shell has below the lowest energy that is counted, as in the 2s bands of N, O and F, is left out, so its count can be short.", "Energies are from the valence-band top, and states are counted down to −12 eV, or −17 for Cs 5p and As 4s. A shell may have gaps between its marks, so its centre is a mean and needn't be a level. Weight in a distant band can pull a mark far out, and the centre too.", "The shares of the highest filled and the lowest empty state are means over any states that are degenerate with them. Those within 0.3 eV can differ, since a flatter band nearby can outweigh that state.", "The empty d shell of Cs isn't projected on, so the other atoms' shares take in part of that weight.", "These states are calculated without spin–orbit coupling, which would split Cs 5p.", "The remaining notes are on the crystal's structure and ground state.", "The gap in r²SCAN is typically 20 to 30% too narrow, by our tests."], "caution": "Some of these results are doubtful; see the notes after them.", "structure": {"cell": {"a": 6.052, "b": 6.158, "c": 8.29, "beta": 92.25}, "sites": [["Cs", "2e", 0.1639, 0.25, 0.1878], ["Cs", "2e", 0.7017, 0.25, 0.4934], ["Na", "2e", 0.6389, 0.25, 0.9775], ["As", "2e", 0.2132, 0.25, 0.7613], ["O", "2e", 0.2023, 0.25, 0.5567], ["O", "2e", 0.9526, 0.25, 0.8306], ["O", "4f", 0.3543, 0.0283, 0.8325]], "relaxed_in": "r²SCAN", "starting_structure": "a measured one from the Crystallography Open Database"}, "values": {"filled_shells": {"Cs 5p": {"electrons_per_atom": 5.9, "centre_eV": -6.68, "lower_mark_eV": -7.3, "upper_mark_eV": -5.9}, "As 4s": {"electrons_per_atom": 0.5, "centre_eV": -7.32, "lower_mark_eV": -7.6, "upper_mark_eV": -6.6}, "As 4p": {"electrons_per_atom": 1.2, "centre_eV": -3.67, "lower_mark_eV": -4.5, "upper_mark_eV": -2.9}, "O 2p": {"electrons_per_atom": 5.1, "centre_eV": -1.41, "lower_mark_eV": -4.5, "upper_mark_eV": -0.2}}, "shares_within_0.3_eV_of_the_valence_band_top_percent": {"O 2p": 97, "the rest": 3}, "shares_within_0.3_eV_of_the_conduction_band_bottom_percent": {"O 2p": 12, "As 4s": 6, "the rest": 82}, "shares_of_the_highest_filled_state_percent": {"O 2p": 99, "the rest": 1}, "shares_of_the_lowest_empty_state_percent": {"O 2p": 9, "As 4s": 6, "the rest": 85}}, "ground_state": {"method": "r²SCAN", "program": "our DFT code", "energy_above_hull_meV_per_atom": 0, "magnetic_order": "none"}, "notes_on_the_results": {"notes": ["The highest energy at which Cs 5p holds most of the states is −6.12 eV, and the next band begins 2.15 eV above that.", "The rest of the states lies in shells that aren't named, such as most elements' outer s, or in no orbital, as between the atoms. At the conduction-band bottom it is so large that the named shells are a poor description. Most metals' empty p shells aren't projected on, so their neighbours' counts and shares take in part of that weight."]}, "run_times": {"this_property": ["Our DFT code, r²SCAN single point with density of states (16 atoms, 48 k-points, 567-point k-mesh for the density of states): 24 s on 16 vCPUs (AMD EPYC)."]}}